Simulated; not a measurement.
{"formula": "C14H20FNOS", "space_group": "P2_1", "property": "band gap under pressure", "method": {"name": "r²SCAN+rVV10, from cells of slightly less and more volume with the shape and atoms relaxed, at 0 K", "program": "dft", "known_error": "In our tests of r²SCAN on nine mostly stiff crystals without moments, the gap's dE/d ln V was on average 1.0 eV from the measured one and its dE/dP 7 meV per GPa, though a soft crystal's error per GPa can be many times that."}, "notes": ["Its molecules, chains or layers are only weakly bound to one another, so the modulus, and any slope per GPa, is rough.", "The remaining notes are on the crystal's structure and ground state.", "In a crystal of molecules, the gap in r²SCAN+rVV10 was typically 35 to 45% narrower than by G₀W₀ in our tests."], "caution": "Some of these results are doubtful; see the notes after them.", "structure": {"cell": {"a": 9.168, "b": 5.978, "c": 12.486, "beta": 104.47}, "sites": [["C", "2a", 0.0166, 0, 0.3088], ["C", "2a", 0.0319, 0.7848, 0.2701], ["C", "2a", 0.0935, 0.1469, 0.7647], ["C", "2a", 0.1267, 0.575, 0.688], ["C", "2a", 0.1174, 0.2883, 0.083], ["C", "2a", 0.1504, 0.1517, 0.3516], ["C", "2a", 0.1978, 0.156, 0.4787], ["C", "2a", 0.2328, 0.2266, 0.7592], ["C", "2a", 0.2528, 0.4395, 0.7221], ["C", "2a", 0.28, 0.21, 0.1087], ["C", "2a", 0.301, 0.9525, 0.5059], ["C", "2a", 0.2947, 0.9633, 0.0837], ["C", "2a", 0.372, 0.3536, 0.0483], ["C", "2a", 0.3916, 0.9635, 0.4186], ["H", "2a", 0.0481, 0.1805, 0.1208], ["H", "2a", 0.0842, -0.0198, 0.7962], ["H", "2a", 0.0705, 0.2845, -0.0066], ["H", "2a", 0.1109, 0.4604, 0.1107], ["H", "2a", 0.1019, 0.1522, 0.5158], ["H", "2a", 0.1423, 0.7232, 0.2674], ["H", "2a", 0.1403, 0.7421, 0.6579], ["H", "2a", 0.1238, 0.3209, 0.3195], ["H", "2a", 0.2268, 0.8588, 0.124], ["H", "2a", 0.2342, 0.7986, 0.4958], ["H", "2a", 0.2618, 0.3092, 0.5054], ["H", "2a", 0.2585, 0.9372, -0.0058], ["H", "2a", 0.364, 0.4975, 0.7198], ["H", "2a", 0.3219, 0.3429, 0.9595], ["H", "2a", 0.3726, 0.5284, 0.0731], ["H", "2a", 0.3737, 0.9565, 0.5896], ["H", "2a", 0.4118, 0.9074, 0.1113], ["H", "2a", 0.4233, 0.799, 0.394], ["H", "2a", 0.4935, 0.0643, 0.4484], ["H", "2a", 0.4885, 0.2955, 0.0646], ["O", "2a", 0.3406, 0.49, 0.2813], ["N", "2a", 0.2881, 0.0745, 0.3216], ["S", "2a", 0.3768, 0.2549, 0.2565], ["F", "2a", 0.354, 0.0918, 0.7924]], "relaxed_in": "r²SCAN+rVV10", "starting_structure": "a measured one from the Crystallography Open Database"}, "values": {"gap_slope_with_pressure_meV_per_GPa": -45.0, "gap_slope_with_log_volume_eV": 0.49, "least_direct_gap_slope_with_log_volume_eV": 0.47, "hydrostatic_bulk_modulus_GPa": 11.0}, "ground_state": {"method": "r²SCAN+rVV10", "program": "dft", "energy_above_hull_meV_per_atom": 174, "band_gap_eV": 3.8, "magnetic_order": "none"}, "notes_on_the_results": {"notes": ["With 2% less and more volume (steps of 0.02 in ln V), and the shape and atoms relaxed, the pressure changes by +0.24 and −0.20 GPa, which is a bulk modulus of 11.0 GPa. Each 1% of volume changes a by 0.31%, b by 0.40% and c by 0.29%, and the angles too.", "The r²SCAN+rVV10 gap changes by −10 meV when squeezed and by +10 meV when stretched, so dE/d ln V is 0.49 eV and dE/dP is −45.0 meV per GPa.", "The least direct gap changes by −10 meV when squeezed and by +9 meV when stretched, so its dE/d ln V is 0.47 eV and its dE/dP is −42.7 meV per GPa.", "A slope of under 1 eV in the volume is within the method's error, so even its sign is unsure.", "The remaining notes are on the crystal's structure and ground state.", "Its volume ends 6% smaller than in the measured structure from which it began. The calculation leaves out thermal and zero-point expansion."]}, "run_times": {"this_property": ["r²SCAN+rVV10 relaxation in a fixed cell, 9 runs (76 atoms, 72 k-points): from 76 s (3 steps) to 4.3 min (11 steps) on 16 vCPUs (Intel Xeon), summing to 24 min.", "r²SCAN+rVV10 single point with band energies, 3 runs (76 atoms, 18 k-points, bands at 35 k-points): 34 to 48 s each on 16 vCPUs (Intel Xeon), summing to 2.0 min.", "Together these used 6.8 vCPU-hours."]}}